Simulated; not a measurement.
{"step": "MoCp(CO)* → Mo(Cp)* + CO*", "abbreviations": {"Cp": "cyclopentadienyl, C5H5"}, "face": "Mo(110)", "about": "Part of a network of reactions for the thermal atomic layer deposition of Mo on itself. The slab was cut from the crystal at rev-vdW-DF2's lattice (a = 3.149 Å), and is 6.7 Å thick, with its lowest 50% of atoms held. In rev-vdW-DF2's tests of this slab with Cl, CO and an adatom, a finer k-mesh than the energies' moved an energy of adsorption by up to 0.03 eV (1.5%), a wider cell (where the site was the same) by 0.02 eV (0.8%), and more held layers by 0.02 eV (0.9%), where the percentages are of those energies' mean size. ", "method": "Plane-wave PAW DFT in our DFT code. rev-vdW-DF2 made the structures and vibrations, from starts that learned potentials proposed, and r²SCAN+rVV10, optB88-vdW and RPBE are single points on those structures. optB88-vdW is close kin to rev-vdW-DF2, so their agreement shows little, and RPBE has no dispersion, so it binds large fragments too weakly. A star marks what is adsorbed. Each fragment is alone in its cell on a clean face, where a film that grows is crowded and rough. Energies are electronic, with no zero-point energy unless they say so. The slab is Mo64, with its lowest 32 atoms held, in a cell of 1.12 nm² by 25 Å, with a dipole correction. Its k-mesh is 2×2 shifted for structures and 3×3 for energies, which are extrapolated from a Gaussian smearing of 0.2 eV. Each energy had a search for lower electronic states. rev-vdW-DF2's also tested for a magnet, and the other methods have spin only where it found one. Wavenumbers are with the slab held still, so by the reduced mass the stretch of a bond to one of its atoms is too low, by up to about half where that atom is much the lighter. Reactants and products are each at their lowest found, and apart, from runs that aren't among those timed here. Atoms count as bonded within 1.22 times the sum of their covalent radii plus 0.1 Å, and hollows of different stacking aren't told apart.", "search": "The learned potential PET-MAD began 18 scans and 40 guesses with the bonds half made, and refined the lowest, which it also tried at 24 other places. Another learned potential climbed from 32 copies of the lowest tops. DFT tried 3 of the lowest paths, and a lower one may exist. Moves between sites and conformers are taken to be faster than the step. One calculator jumped between all these structures, which is the likely cause of any warning on its trajectory's energy.", "known_errors": ["Against 15 barriers of small molecules on Ru, Rh, Ir and NiAl, derived from measurements (three are those of functionals that match molecular beams, one of them RPBE), the mean absolute error was 0.41 eV (46% of the mean size) in rev-vdW-DF2, 0.50 (55%) in r²SCAN+rVV10, 0.35 (39%) in optB88-vdW and 0.16 (18%) in RPBE. On average rev-vdW-DF2 put the 7 from the gas 0.56 eV (77%) too low, the 5 splittings on the surface 0.29 eV (31%) too low and the 3 recombinations 0.28 eV (22%) too high. In rev-vdW-DF2, 29 differences between them of over 0.2 eV (0.87 on average) were 58% off, and 86% had the right sign. So rev-vdW-DF2 missed our pass mark (0.2 eV and 25%, with differences under 50% off and 85% right in sign). RPBE met it. Trends between faces are barely tested. No measured case had a halogen, a precursor or a large ligand, or was on Mo or a silicide.", "In all 26 whole reactions that were checked against tabulated enthalpies (of metal halides, carbonyls and RuO₄), all four methods put the way from the gaseous precursor to the film too far uphill, by a mean 1.6 to 1.9 eV a molecule (47% to 57% of the mean size). Their spread doesn't show this error, and how it's shared among the steps is unknown.", "A random 162 steps were searched again on PET-MAD alone, about three times as hard and from another seed. In rev-vdW-DF2 its top was over 0.1 eV lower (about 14% of a typical barrier) in 24, and that much higher in 11. Only 10 of the lower ones were converged saddles that lead to the products, and those were at most 0.5 eV lower.", "As a test of the program alone, VASP made r²SCAN+rVV10 single points on the same structures for 1099 steps of smaller fragments without spin. Its barriers differed from our DFT code's by a mean 0.004 eV (0.6% of their mean size), and by at most 0.03."], "outcome": "The top is a saddle that was converged on DFT's forces, with a negative curvature along its mode. DFT relaxations from its two sides gave the structures before and after it. Those could stop at 0.05 eV/Å, so either may be a shelf and no true minimum.", "top_above_the_reactants_eV": {"rev-vdW-DF2": 1.07, "r²SCAN+rVV10": 1.15, "optB88-vdW": 0.87, "RPBE": 0.37, "range": "0.78 eV, 90% of their mean size (0.28 eV without RPBE)"}, "reaction_energy_eV": {"rev-vdW-DF2": 0.57, "r²SCAN+rVV10": 0.62, "optB88-vdW": 0.5, "RPBE": 0.38, "range": "0.24 eV, 46% of their mean size (0.12 eV without RPBE)", "signs": "agree"}, "rates": {"about": "By transition-state theory, at kT/h over the highest in free energy of the top and the two sides, with no tunnelling, diffusion or count of equivalent paths. Where two fragments meet, a constant is per site, and is to be multiplied by both coverages. The adsorbate's atoms vibrate harmonically on a rigid slab, with imaginary modes and those under 50 cm⁻¹ raised to that, which understates the entropy of what is loosely bound.", "°C": [200, 300, 400], "forward": {"rev-vdW-DF2_zero_point_change_to_the_top_eV": 0.11, "rev-vdW-DF2_prefactor_over_the_top_at_300_°C_per_s": "1.9e+14", "log10_rate_constant_per_s": {"rev-vdW-DF2": [1.7, 3.9, 5.5], "r²SCAN+rVV10": [0.8, 3.2, 4.9], "optB88-vdW": [3.8, 5.7, 7.0], "RPBE": [9.1, 10.1, 10.7], "range": [8.3, 6.9, 5.8], "range_without_RPBE": [3.0, 2.5, 2.1]}}, "backward": {"rev-vdW-DF2_zero_point_change_to_the_top_eV": 0.09, "rev-vdW-DF2_prefactor_over_the_top_at_300_°C_per_s": "2.1e+13", "log10_rate_constant_per_s": {"rev-vdW-DF2": [7.0, 8.1, 8.9], "r²SCAN+rVV10": [6.7, 7.9, 8.7], "optB88-vdW": [8.4, 9.3, 9.9], "RPBE": [12.5, 12.7, 12.8], "range": [5.8, 4.8, 4.1], "range_without_RPBE": [1.7, 1.4, 1.2]}}}, "in_rev-vdW-DF2": {"apart": {"MoCp(CO)*": "Mo to 4 Mo; C to 3 Mo (×2); C to 1 Mo (×2); C to 2 Mo (×2); O to 1 Mo", "Mo(Cp)*": "Mo to 4 Mo; C to 1 Mo; C to 2 Mo (×4)", "CO*": "C to 2 Mo; O to 1 Mo"}, "along_the_path": {"before": {"eV_against_the_top_on_the_structures_mesh": -0.8, "parting_Mo1–C12_Å": 2.36, "bonded": "Mo to 4 Mo; C to 1 Mo; H to 1 Mo; C to 3 Mo; O to 1 Mo"}, "top": {"eV_against_the_top_on_the_structures_mesh": 0.0, "parting_Mo1–C12_Å": 3.48, "bonded": "Mo to 4 Mo; C to 1 Mo; C to 3 Mo"}, "after": {"eV_against_the_top_on_the_structures_mesh": -0.14, "parting_Mo1–C12_Å": 4.33, "bonded": "Mo to 4 Mo; C to 2 Mo"}}, "at_the_top": {"bonds_to_the_slab_Å": {"Mo1–Mo(s)": [2.55, 2.56, 2.77, 2.92], "C10–Mo(s)": [2.58], "C12–Mo(s)": [2.01, 2.59, 2.62]}, "own_bonds_Å": {"Mo1–C2": 2.36, "Mo1–C4": 2.4, "C2–C4": 1.42, "Mo1–C6": 2.39, "C4–C6": 1.43, "Mo1–C8": 2.34, "C6–C8": 1.42, "Mo1–C10": 2.27, "C2–C10": 1.44, "C8–C10": 1.44, "C12–O13": 1.19}, "bader_charge_e": -0.61, "bader_charges_e": {"Mo1": 0.49, "C2": -0.12, "C4": -0.11, "C6": -0.12, "C8": -0.12, "C10": -0.24, "C12": 0.45, "O13": -1.14}, "work_function_eV": {"clean": 4.84, "with_it": 4.31}, "d_band_centre_of_the_bonded_atoms_when_clean_eV": -0.21, "largest_move_of_a_slab_atom_Å": 0.16, "wavenumbers_cm-1": "87i 50 58 64 92 97 127 156 280 300 311 329 359 386 557 569 758 765 797 809 819 869 922 949 993 1025 1045 1088 1211 1306 1337 1389 1399 1698 2688 3131 3137 3145 3151", "structure_Å": "Mo1 0.00 0.00 1.95; C2 -1.92 -0.03 3.32; H3 -2.76 -0.69 3.14; C4 -0.82 -0.26 4.18; H5 -0.63 -1.19 4.73; C6 0.03 0.88 4.17; H7 0.96 0.98 4.72; C8 -0.53 1.85 3.29; H9 -0.15 2.85 3.10; C10 -1.72 1.27 2.72; H11 -2.52 1.86 2.19; C12 1.69 -3.04 1.78; O13 1.26 -2.75 2.85; Mo(s) -1.08 -1.25 0.00; Mo(s) -1.87 1.35 0.14; Mo(s) 1.68 -1.12 0.05; Mo(s) 0.85 1.46 0.04; Mo(s) -0.12 -3.75 0.02; Mo(s) 2.60 -3.72 0.12"}}, "notes_on_the_results": {"doubts": ["MoCp(CO)* has a ring that lies on the slab, and holds its Mo by only one carbon, so it's well on the way to splitting.", "Mo(Cp)* has a ring that lies on the slab, and holds its Mo by only one carbon, so it's well on the way to splitting."]}, "run_times": ["a search for a fragment's poses with the learned potential PET-MAD (77 atoms): 891 s on 16 vCPUs (AMD EPYC).", "a search for a step's saddles with the learned potential PET-MAD (77 atoms): 1,237 s on 16 vCPUs (AMD EPYC).", "rev-vdW-DF2 search for a saddle and its ends in our DFT code, with the learned potential PET-MAD choosing the steps (77 atoms): 1,639 s on 16 vCPUs (AMD EPYC).", "rev-vdW-DF2 relaxation of a slab in our DFT code (64 atoms): 29 s on 16 vCPUs (AMD EPYC).", "rev-vdW-DF2 single point on a slab in our DFT code, with a search for lower electronic states, 3 runs (64 to 77 atoms): 20 to 429 s each on 16 vCPUs (AMD EPYC).", "r²SCAN+rVV10 single point on a slab in our DFT code, with a search for lower electronic states, 2 runs (64 to 77 atoms): 156 to 166 s each on 16 vCPUs (AMD EPYC).", "optB88-vdW single point on a slab in our DFT code, with a search for lower electronic states, 2 runs (64 to 77 atoms): 41 to 78 s each on 16 vCPUs (AMD EPYC).", "RPBE single point on a slab in our DFT code, with a search for lower electronic states, 2 runs (64 to 77 atoms): 45 to 49 s each on 16 vCPUs (AMD EPYC).", "searches for saddles and their ends with a learned potential, and not DFT (77 atoms): 25 s on one shared H100.", "rev-vdW-DF2 force constants of an adsorbate by finite differences in our DFT code, 3 runs (77 atoms): 399 to 692 s each on 16 vCPUs (AMD EPYC)."]}